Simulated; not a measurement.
{"material": "amorphous Si₂₆Ag₂₄Te₅₀", "family": "selector and phase-change alloys", "design": {"base": "Te", "second": "Si", "second_percent": 26, "third": "Ag", "third_percent": 24, "fourth": null, "fourth_percent": 0}, "nominal_atomic_percent": {"Ag": 24.0, "Si": 26.0, "Te": 50.0}, "method": "One cell of this glass, which learned potentials quenched from the melt and DFT then relaxed. One cell's values scatter about the glass's. The melts were cooled under a load, which was chosen to bring six trial glasses near their measured densities. So fast a quench leaves more disorder than a real glass has, and the composition may really crystallise or unmix. VASP then calculated the cells in r²SCAN+rVV10 at one k-point, without spin. A cell counts as relaxed if no force is over 0.15 eV/Å. A learned potential proposes how the ions follow a strain or a field, and directions in which it slides are pinned. That can leave one cell's modulus a fifth too high. The moduli are Voigt's averages, an upper bound. Neighbours are counted within 0.4 Å of the sum of their covalent radii but not across four-membered rings, and their means are over the atoms. The mean bond length averages each kind of bond's median. The formation energy is from the elements' crystals and molecules, whose runs had their own cutoff and k-meshes, with no correction. The electrons' responses are plain r²SCAN's. The spectrum is of independent electrons on a finer mesh, with the empty bands raised by HSE06's shift. Tauc's line is fitted where α is 100,000 to 400,000 per cm. The index is at 1550 nm, from that spectrum alone. The index leaves out the defects' absorption, below the Tauc gap or under 0.25 eV in r²SCAN. A nearly gapless cell's index can be a fifth from the others'.", "check_against_measurements": {"summary": "Against measurements on chalcogenide films and glasses, this method's mean error, and its root-mean-square error in a change, were: density 3% low and 4% (32 cases, and 1 with no value); Young's modulus 14% low and 20% (32 cases); index 7% high and 11% (18 cases); dielectric constant κ 4% high and 24% (8 cases, and 2 with no value); Tauc gap 22% low and 29% (27 cases). Over amorphous materials of all sorts, they were 1% high and 2% for 50 bond lengths, and 1% high and 13% for 53 coordination numbers. Between like materials the Tauc gap did no better than predicting no change. There were too few cases to judge dielectric constant κ. No formation energy or thermal conductivity was compared.", "properties": {"density": {"bar": "met", "least_change_taken_as_resolved": "10%"}, "Young's modulus": {"bar": "missed, with an error in a change of 20%, against a bar of 13% and 44% for predicting no change", "least_change_taken_as_resolved": "22%"}, "refractive index": {"bar": "missed, with an error in a change of 11%, against a bar of 3.5% and 22% for predicting no change", "least_change_taken_as_resolved": "13%"}, "mean bond length": {"bar": "missed, with an error in a change of 2.7% among films, against a bar of 2% and 22% for predicting no change", "least_change_taken_as_resolved": "4%"}, "mean coordination number": {"bar": "missed, with an error in a change of 13% (15% among films), against a bar of 10% and 69% for predicting no change", "least_change_taken_as_resolved": "17%"}}, "failed": {"Tauc gap, between like materials": "an error in a change of 29%, against a bar of 9% and 24% for predicting no change"}}, "atoms_in_the_cell": {"Ag": 24, "Si": 26, "Te": 50}, "density_g_per_cm3": 5.664, "youngs_modulus_gpa": 28.596, "mean_coordination": 3.88, "mean_bond_length_angstrom": 2.706, "formation_energy_ev_per_atom": 0.027, "bulk_modulus_gpa": 28.112, "shear_modulus_gpa": 10.747, "failures": [], "structure_from_the_learned_potential": {"cubic_cell_side_angstrom": 13.993, "positions_angstrom": {"Ag": [[10.103, 8.152, 9.625], [1.239, 6.041, 8.685], [6.117, 3.97, 11.132], [6.86, 5.784, 2.677], [3.708, 11.229, 3.48], [1.863, 12.53, 8.186], [1.044, 0.36, 13.664], [6.449, 1.673, 7.032], [13.115, 7.819, 8.278], [8.891, 13.988, 6.793], [7.221, 11.322, 5.983], [12.813, 13.05, 1.277], [11.052, 2.51, 4.277], [2.94, 9.022, 1.907], [3.487, 7.318, 10.147], [13.397, 1.2, 11.458], [6.66, 8.733, 5.214], [2.336, 5.78, 12.551], [7.138, 9.71, 1.272], [1.323, 2.998, 8.555], [9.239, 6.941, 5.388], [0.937, 11.21, 10.608], [1.259, 10.894, 13.401], [9.422, 0.747, 13.434]], "Si": [[13.511, 2.464, 5.013], [13.228, 6.027, 10.225], [12.599, 4.376, 13.25], [3.46, 6.377, 5.495], [6.878, 10.891, 10.732], [10.626, 4.115, 11.973], [6.318, 12.385, 12.53], [12.763, 1.022, 6.641], [3.074, 8.587, 6.243], [10.655, 10.444, 3.853], [13.103, 6.247, 0.579], [8.003, 12.682, 9.726], [4.216, 4.591, 6.945], [4.484, 13.475, 13.572], [12.516, 13.121, 5.316], [1.301, 1.596, 3.729], [4.913, 10.133, 6.567], [5.768, 6.731, 13.172], [13.254, 7.898, 11.64], [5.464, 0.295, 3.298], [13.816, 7.684, 3.553], [12.674, 3.042, 1.162], [6.89, 3.785, 4.795], [11.315, 9.75, 5.948], [3.664, 1.599, 4.22], [6.541, 4.659, 6.986]], "Te": [[7.315, 7.029, 7.359], [10.697, 1.765, 11.149], [7.225, 0.484, 11.368], [12.117, 5.105, 2.605], [12.42, 9.766, 10.185], [10.152, 12.87, 4.336], [10.594, 2.202, 7.047], [11.81, 8.173, 13.674], [10.359, 12.405, 8.742], [12.591, 10.314, 2.367], [6.296, 6.878, 10.749], [0.095, 0.536, 8.732], [5.655, 1.251, 0.944], [13.903, 4.443, 6.545], [1.344, 5.485, 4.257], [8.478, 3.935, 13.262], [7.495, 1.35, 4.384], [10.775, 5.445, 9.792], [12.014, 7.373, 5.835], [3.508, 12.286, 10.437], [1.186, 2.555, 1.35], [10.076, 11.292, 12.392], [4.85, 7.357, 3.59], [8.234, 12.15, 0.313], [11.069, 1.228, 1.721], [1.554, 9.527, 4.38], [13.192, 12.625, 12.563], [4.94, 9.906, 9.297], [4.907, 9.008, 13.907], [9.063, 4.628, 3.87], [13.154, 11.206, 6.826], [4.643, 3.834, 3.446], [8.809, 8.868, 3.249], [1.529, 6.606, 1.272], [0.371, 3.994, 11.497], [4.592, 4.545, 13.456], [6.382, 11.933, 3.357], [1.676, 8.469, 12.116], [7.593, 3.356, 8.853], [2.822, 12.355, 1.094], [3.209, 0.861, 11.882], [3.513, 12.234, 6.068], [1.758, 8.861, 8.334], [9.315, 10.027, 7.553], [0.434, 13.177, 3.601], [6.378, 13.093, 7.889], [8.327, 9.048, 11.631], [3.656, 2.05, 6.733], [3.51, 4.55, 9.38], [8.052, 6.506, 0.312]]}}, "structure_relaxed_by_dft": {"cubic_cell_side_angstrom": 14.167, "positions_angstrom": {"Ag": [[10.283, 8.206, 9.641], [1.1, 6.086, 8.705], [6.008, 4.269, 11.087], [7.196, 6.22, 2.621], [3.623, 11.658, 3.572], [1.822, 12.829, 8.216], [1.127, 0.402, 13.904], [6.401, 1.622, 7.306], [13.158, 7.891, 8.386], [8.978, 0.08, 6.917], [7.291, 11.502, 5.968], [13.102, 13.194, 1.41], [11.077, 2.397, 4.353], [3.274, 9.18, 2.168], [3.217, 7.311, 10.27], [13.497, 1.182, 11.689], [6.886, 8.881, 5.112], [2.319, 5.742, 12.704], [7.132, 9.849, 1.513], [1.25, 3.04, 8.463], [9.194, 7.054, 5.361], [0.507, 11.71, 10.476], [1.725, 11.184, 12.906], [9.759, 0.57, 13.733]], "Si": [[13.622, 2.482, 5.025], [13.401, 6.056, 10.373], [12.777, 4.404, 13.445], [3.573, 6.44, 5.611], [7.037, 11.03, 10.934], [10.755, 4.159, 12.235], [6.53, 12.508, 12.765], [12.911, 1.039, 6.702], [3.165, 8.631, 6.376], [10.927, 10.59, 3.871], [13.267, 6.304, 0.563], [8.002, 12.82, 9.823], [4.274, 4.631, 7.041], [4.665, 13.502, 13.874], [12.708, 13.264, 5.422], [1.324, 1.651, 3.789], [5.087, 10.062, 6.613], [5.801, 6.95, 13.281], [13.441, 7.942, 11.799], [5.547, 0.364, 3.342], [0.068, 7.667, 3.619], [12.866, 3.123, 1.224], [6.996, 3.765, 4.902], [11.441, 9.859, 6.008], [3.72, 1.67, 4.199], [6.6, 4.69, 7.072]], "Te": [[7.279, 7.087, 7.371], [10.785, 1.779, 11.473], [7.313, 0.421, 11.507], [12.311, 5.217, 2.645], [12.571, 9.834, 10.357], [10.355, 13.009, 4.41], [10.736, 2.26, 7.081], [11.97, 8.239, 13.834], [10.349, 12.544, 8.808], [12.866, 10.458, 2.345], [6.05, 7.186, 10.776], [0.012, 0.615, 8.875], [5.627, 1.314, 0.965], [13.905, 4.495, 6.586], [1.448, 5.543, 4.408], [8.59, 4.015, 13.506], [7.578, 1.301, 4.595], [10.931, 5.468, 10.02], [11.95, 7.443, 5.982], [3.26, 12.38, 10.677], [1.209, 2.605, 1.388], [10.317, 11.299, 12.546], [4.986, 7.381, 3.659], [8.46, 12.269, 0.333], [11.345, 1.242, 1.82], [1.661, 9.598, 4.475], [13.44, 12.83, 12.852], [5.143, 10.028, 9.47], [5.012, 9.212, 14.122], [9.085, 4.665, 3.872], [13.296, 11.314, 6.916], [4.85, 3.85, 3.405], [9.134, 8.978, 3.155], [1.446, 6.976, 1.36], [0.333, 3.981, 11.679], [4.694, 4.691, 13.525], [6.396, 12.133, 3.357], [1.675, 8.442, 12.356], [7.576, 3.428, 9.018], [2.841, 12.334, 1.0], [3.379, 0.67, 12.117], [3.599, 12.199, 6.285], [1.738, 8.893, 8.385], [9.396, 10.172, 7.579], [0.54, 13.34, 3.755], [6.352, 13.152, 7.965], [8.567, 9.204, 11.703], [3.654, 2.087, 6.705], [3.394, 4.556, 9.425], [8.157, 6.667, 0.109]]}}, "run_times": ["melt and quench on the learned potential PET-MAD-S 1.6 (with VASP's single points, to correct its pressure), 6 runs (100 atoms): 5,358 to 5,983 s each on 4 vCPUs (AMD EPYC).", "r²SCAN+rVV10 relaxation in VASP, 6 runs (100 atoms): 620 to 1,455 s each on 16 vCPUs (AMD EPYC, Intel Xeon).", "a step, with no result, 4 runs: 86 to 127 s each on 16 vCPUs (AMD EPYC, Intel Xeon).", "r²SCAN+rVV10 elastic constants in VASP, 6 runs (100 atoms): 534 to 1,307 s each on 16 vCPUs (AMD EPYC, Intel Xeon).", "HSE06 levels in VASP, 4 runs (100 atoms): 217 to 585 s each on 16 vCPUs (AMD EPYC, Intel Xeon).", "r²SCAN optical spectrum in VASP, 4 runs (100 atoms): 367 to 958 s each on 16 vCPUs (AMD EPYC, Intel Xeon)."]}